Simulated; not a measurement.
{"molecule": "Cr(CO)4(NCMe)", "what": "How (acetonitrile)tetracarbonylchromium ionises, takes up an electron and breaks into ions, in the gas", "formula": "C6H3CrNO4", "ligands": {"CO": "carbonyl", "NCMe": "acetonitrile"}, "about": "Each species is calculated as one molecule in vacuum, in its lowest form found. Molecules are chosen to fill series, and some have never been made.", "series": ["The ions of M(CO)4(NCMe), in the gas", "The ions of Cr(CO)4L (L neutral), in the gas", "Ions by the loss of CO from M(CO)4(NCMe), in the gas", "Ions by the loss of CO from Cr(CO)4L (L neutral), in the gas", "Ions by the loss of NCMe from M(CO)4(NCMe), in the gas", "Ions by the loss of L from Cr(CO)4L (L neutral), in the gas"], "method": {"program": "PySCF 2.15.1, with density fitting. Our own code converges most of its orbitals, by direct minimisation, moves the atoms, and does some of its sums in a faster order.", "structures": "Relaxed in ωB97X-D3(BJ) and def2-TZVP (def2-SVP on C and H past 12 atoms), with core potentials beyond Kr, and with diffuse s and p functions for an anion. Differences of its forces gave the harmonic vibrations. Hirshfeld's charges and spins rest on spherical, spin-restricted Hartree–Fock atoms in their ground configurations, with fractional fillings.", "search": "A neutral's shapes, conformers and spins were searched with the learned potential OrbMol-v2, and then with DFT. Each ion was relaxed in its likely spins, first in def2-SVP, from the neutral's structure, from forms that the potential proposed and, with up to 8 atoms, from stretched and bent ones. It's the lowest form that any start reached, even if its bonds changed. Other isomers weren't searched for, and may lie lower. Anions were also given a start with an acetonitrile bound side-on. For Cr(CO)3(NCMe) the neutral was also given a start with its acetonitrile side-on, and the ions started from an earlier search's forms too. For Cr(CO)4(NCMe)⁻ and Cr(CO)3(NCMe), a low form with other bonds that the search had passed over was then tried in ωB97M-V. DFT then also relaxed Cr(CO)4(NCMe)⁻ and Cr(CO)3(NCMe)⁻ from the potential's forms with an acetonitrile split into CH3 and CN on the metal. DFT then also relaxed Cr(CO)4(NCMe)⁻ and Cr(CO)3(NCMe)⁻ from the potential's forms with CN on the metal, and the acetonitrile's CH3 on a CO. No neutral had such a start, so an affinity to one of those forms includes the energy of its change of bonds. Whatever its spin, such a further form is given only if, with the shared terms, it's over 0.05 eV below the first in ωB97M-V, and below it in another functional too.", "energies": "Differences of single points on those structures, with all electrons and scalar relativity (X2C), in x2c-TZVPPall with diffuse s, p and d functions (on H, x2c-TZVPall with a diffuse s). Each electronic state is the lowest found in ωB97X-D3(BJ), and the other methods start from it. Open shells are unrestricted, and so is a singlet where that was found to lower it. The main method is ωB97M-V, whose VV10 term is added after convergence, and B2GP-PLYP is a double hybrid. Each species has the spin that is lowest in ωB97M-V, unless all three other functionals put another lower. PBE0, and r²SCAN more so, tend to spread a hole or an extra electron too widely, which makes such ions too stable. An anion counts only if it holds its electron, in ωB97M-V and at its own structure, since the energy of one that doesn't depends on the basis.", "shared_terms": "Every method's value includes the same spin–orbit shift, from two-component X2C with Boettger's screening, in a split-valence basis, with 30% exact and 70% non-collinear Slater exchange, whose spin part is scaled where a transition metal's spin would otherwise change. In tests that scaling itself lowered a state by up to 0.14 eV (2% of an ionisation energy), and which states had it isn't recorded. The shift can also miss much of a degenerate level's lowering, which matters most in small radicals of heavy metals. Adiabatic values and thresholds are for 0 K, with the same unscaled zero-point energies. Vertical ones have none. An affinity is positive where the anion lies below the neutral.", "neutrals_whose_search_was_refined_in_PBE0-D3(BJ)_in_dft": ["Cr(CO)4(NCMe)", "CO", "Cr(CO)4", "MeCN"]}, "checks_against_measurements": ["On 24 measured vertical ionisation energies of transition metals' compounds (d⁰ and d¹⁰ halides and oxides, metallocenes and two carbonyls), ωB97M-V is off by a mean of 0.22 eV (2.3%), which passes the limit of 5% that was set beforehand, as do its trends. It had no case like this one, so this counts as unchecked.", "On 23 measured adiabatic ionisation energies of transition metals' compounds (small oxides, carbonyls, Cp compounds and three monofluorides), ωB97M-V is off by a mean of 0.22 eV (2.9%), which passes the limit of 5% that was set beforehand, as do its trends. It had no case like this one, so this counts as unchecked.", "On 36 measured adiabatic electron affinities of transition metals' compounds (mostly oxides and carbonyls, with only two halides), ωB97M-V is off by a mean of 0.20 eV (9.8%), which passes the limit of 12% that was set beforehand, as do its trends. It had no case like this one, so this counts as unchecked.", "On 14 measured vertical detachment energies (two thirds of them of metal halides' closed-shell anions), ωB97M-V is off by a mean of 0.13 eV (2.7%), but that is too few to judge. It gave no value for 1 more. Its mean signed error is -2.0%, and its largest is 0.22 eV. Its differences between related molecules are 17% off, and 5 of the 5 that are clearly not zero have the right sign. The other methods' mean errors are PBE0-D3(BJ) 11.1% on 14, r²SCAN-D4 15.0% on 14, B2GP-PLYP-D3(BJ) 5.4% on 14, CCSD(T) 1.2% on 14.", "On 16 measured thresholds of dissociative ionisation (of halomethanes, three hydrides and three carbonyls), ωB97M-V is off by a mean of 0.25 eV (2.1%), which passes the limit of 3% that was set beforehand, as do its trends. It had no case like this one, so this counts as unchecked.", "Vertical affinities and the other thresholds have no check of their own."], "check_of_the_search": "120 of these molecules, of up to 25 atoms, were drawn at random and calculated again from other starts, with twice the search. Of 63 main-group ones, 59 kept their ionisation energies and adiabatic affinity within 0.05 eV (about 0.5% of an ionisation energy), and in 1 a value changed by over 0.2 eV or only one search found the ion. Of 57 with a transition metal, 54 kept their ionisation energies and adiabatic affinity within 0.05 eV (about 0.5% of an ionisation energy), and in none a value changed by over 0.2 eV or only one search found the ion.", "check_in_a_second_code": "Psi4 1.11 repeated ωB97M-V's single points for 56 small molecules drawn at random, from its own first guess and with no search for the electronic state. Of 99 adiabatic ionisation energies and affinities, 88 agree within 0.02 eV (about 0.2% of an ionisation energy, or 1% of an affinity), and 9 differ by over 0.1 eV. In 8 of those Psi4's total energies are the higher, as they would be if it stopped in a higher state. The median difference is 0.3 meV. ", "doubts": ["Some of these results are doubtful; see the notes after them."], "ionisation": {"vertical_ionisation_energy": {"eV": {"ωB97M-V": 6.84, "PBE0-D3(BJ)": 7.12, "r²SCAN-D4": 7.36, "B2GP-PLYP-D3(BJ)": 8.06}, "agreement": "They agree on its sign, and span 1.22 eV (18% of ωB97M-V's).", "of_which_eV": {"spin–orbit": 0.0}}, "adiabatic_ionisation_energy": {"eV": {"ωB97M-V": 6.2, "PBE0-D3(BJ)": 6.68, "r²SCAN-D4": 7.27, "B2GP-PLYP-D3(BJ)": 8.17}, "agreement": "They agree on its sign, and span 1.97 eV (32% of ωB97M-V's).", "of_which_eV": {"zero-point": -0.08, "spin–orbit": 0.0}}, "the_ion's_relaxation_from_the_neutral's_structure_in_ωB97M-V_eV": -0.56, "the_orbital_that_is_emptied_in_ωB97M-V": {"percent_on": {"Cr 3d": 70, "O 2p": 15, "C 2p": 12}, "rms_radius_Å": 1.6, "without_that_electron_it_is_a": "doublet"}}, "attachment": {"vertical_electron_affinity": {"eV": {"ωB97M-V": 0.72, "PBE0-D3(BJ)": 1.04, "r²SCAN-D4": 1.21, "B2GP-PLYP-D3(BJ)": -0.2}, "agreement": "They disagree on its sign, and span 1.41 eV (196% of ωB97M-V's).", "of_which_eV": {"spin–orbit": 0.0}}, "adiabatic_electron_affinity": {"the_ion_is": "rearranged", "eV": {"ωB97M-V": 1.83, "PBE0-D3(BJ)": 1.62, "r²SCAN-D4": 1.65, "B2GP-PLYP-D3(BJ)": 0.42}, "agreement": "They agree on its sign, and span 1.41 eV (77% of ωB97M-V's).", "of_which_eV": {"zero-point": 0.12, "spin–orbit": 0.0}}, "anion's_vertical_detachment_energy": {"the_ion_is": "rearranged", "eV": {"ωB97M-V": 3.38, "PBE0-D3(BJ)": 3.53, "r²SCAN-D4": 3.67, "B2GP-PLYP-D3(BJ)": 3.48}, "agreement": "They agree on its sign, and span 0.29 eV (9% of ωB97M-V's).", "of_which_eV": {"spin–orbit": 0.0}}, "the_ion's_relaxation_from_the_neutral's_structure_in_ωB97M-V_eV": -0.99, "the_extra_electron's_orbital_in_the_relaxed_anion_in_ωB97M-V": {"percent_on": {"Cr 3d": 65, "O 2p": 15, "C 2p": 14}, "rms_radius_Å": 1.7, "without_that_electron_it_is_a": "triplet"}, "notes": ["Cr(CO)4(NCMe)⁻ has 1 stretched or broken Cr–N bond (3.24 Å), 1 stretched or broken C–C bond (3.20 Å) and 2 new Cr–C contacts at a bonding distance (2.07, 2.17 Å).", "A spectrum is unlikely to show the adiabatic value, since that form is so unlike the neutral, and a barrier may lie between them.", "In ωB97M-V a doublet form of Cr(CO)4(NCMe)⁻ with no acetonitrile split lies 0.72 eV higher at 0 K, and gives an affinity of 1.11 eV."]}, "breaking": {"a_threshold_is": "The least energy that an electron has to bring, for two parts at rest in their lowest forms. An ion can appear later than that, since no barrier or rate of breaking is calculated, and attachment happens only at the molecule's resonances, which aren't calculated either. A negative threshold means that the step gives out energy. To break a bond into neutrals or an ion pair, an electron usually has to excite the molecule first, which can take several eV more than the energy given. Only the breaks that are listed were calculated, and another, such as one within a ligand or the loss of H2 or HX, may need less.", "breaks": [{"parts": [{"species": "Cr(CO)3(NCMe)", "name": "(acetonitrile)tricarbonylchromium", "spins": {"Cr(CO)3(NCMe)": "singlet", "Cr(CO)3(NCMe)⁺": "sextet", "Cr(CO)3(NCMe)⁻": "doublet"}, "in_ωB97M-V_eV": {"adiabatic ionisation energy, to Cr(CO)3(NCMe)⁺ (rearranged)": 5.52, "adiabatic electron affinity": 1.48}, "notes": ["Cr(CO)3(NCMe) has 1 further Cr–C contact at a bonding distance (2.03 Å).", "Cr(CO)3(NCMe)⁺ has 1 stretched or broken Cr–C bond (3.27 Å)."]}, {"species": "CO", "name": "carbon monoxide", "spins": {"CO": "singlet", "CO⁺": "doublet"}, "in_ωB97M-V_eV": {"adiabatic ionisation energy": 14.21}, "notes": ["No form of CO⁻ was found that holds its electron and lies less than 1 eV above CO, in ωB97X-D3(BJ) and without zero-point energy."]}], "thresholds": [{"bond dissociation energy at 0 K": "Cr(CO)4(NCMe) → Cr(CO)3(NCMe) + CO", "eV": {"ωB97M-V": 1.17, "PBE0-D3(BJ)": 1.4, "r²SCAN-D4": 1.44, "B2GP-PLYP-D3(BJ)": 1.68}, "agreement": "They agree on its sign, and span 0.51 eV (44% of ωB97M-V's).", "of_which_eV": {"zero-point": -0.1, "spin–orbit": 0.0}}, {"dissociative ionisation": "e⁻ + Cr(CO)4(NCMe) → Cr(CO)3(NCMe)⁺ (rearranged) + CO + 2 e⁻", "eV": {"ωB97M-V": 6.69, "PBE0-D3(BJ)": 7.49, "r²SCAN-D4": 8.34, "B2GP-PLYP-D3(BJ)": 8.7}, "agreement": "They agree on its sign, and span 2.01 eV (30% of ωB97M-V's).", "of_which_eV": {"zero-point": -0.22, "spin–orbit": 0.0}, "dissociation_energy_of_Cr(CO)4(NCMe)⁺_into_these_in_ωB97M-V_eV": 0.49}, {"dissociative ionisation": "e⁻ + Cr(CO)4(NCMe) → Cr(CO)3(NCMe) + CO⁺ + 2 e⁻", "eV": {"ωB97M-V": 15.38, "PBE0-D3(BJ)": 15.38, "r²SCAN-D4": 15.27, "B2GP-PLYP-D3(BJ)": 15.7}, "agreement": "They agree on its sign, and span 0.43 eV (3% of ωB97M-V's).", "of_which_eV": {"zero-point": -0.09, "spin–orbit": 0.0}, "dissociation_energy_of_Cr(CO)4(NCMe)⁺_into_these_in_ωB97M-V_eV": 9.18}, {"dissociative attachment": "e⁻ + Cr(CO)4(NCMe) → Cr(CO)3(NCMe)⁻ + CO", "eV": {"ωB97M-V": -0.31, "PBE0-D3(BJ)": -0.31, "r²SCAN-D4": -0.42, "B2GP-PLYP-D3(BJ)": 0.46}, "agreement": "They disagree on its sign, and span 0.88 eV (284% of ωB97M-V's).", "of_which_eV": {"zero-point": -0.14, "spin–orbit": 0.0}, "dissociation_energy_of_Cr(CO)4(NCMe)⁻_into_these_in_ωB97M-V_eV": 1.52}, {"ion pair": "e⁻ + Cr(CO)4(NCMe) → Cr(CO)3(NCMe)⁻ + CO⁺ + e⁻", "eV": {"ωB97M-V": 13.91, "PBE0-D3(BJ)": 13.66, "r²SCAN-D4": 13.42, "B2GP-PLYP-D3(BJ)": 14.49}, "agreement": "They agree on its sign, and span 1.07 eV (8% of ωB97M-V's).", "of_which_eV": {"zero-point": -0.13, "spin–orbit": 0.0}}]}, {"parts": [{"species": "Cr(CO)4", "name": "tetracarbonylchromium", "spins": {"Cr(CO)4": "singlet", "Cr(CO)4⁺": "sextet", "Cr(CO)4⁻": "doublet"}, "in_ωB97M-V_eV": {"adiabatic ionisation energy": 6.25, "adiabatic electron affinity": 1.51}}, {"species": "MeCN", "name": "acetonitrile", "spins": {"MeCN": "singlet", "MeCN⁺": "doublet"}, "in_ωB97M-V_eV": {"adiabatic ionisation energy": 11.86}, "notes": ["No form of MeCN⁻ was found that holds its electron and lies less than 1 eV above MeCN, in ωB97X-D3(BJ) and without zero-point energy."]}], "thresholds": [{"bond dissociation energy at 0 K": "Cr(CO)4(NCMe) → Cr(CO)4 + MeCN", "eV": {"ωB97M-V": 1.3, "PBE0-D3(BJ)": 1.44, "r²SCAN-D4": 1.53, "B2GP-PLYP-D3(BJ)": 1.65}, "agreement": "They agree on its sign, and span 0.35 eV (27% of ωB97M-V's).", "of_which_eV": {"zero-point": -0.06, "spin–orbit": 0.0}}, {"dissociative ionisation": "e⁻ + Cr(CO)4(NCMe) → Cr(CO)4⁺ + MeCN + 2 e⁻", "eV": {"ωB97M-V": 7.55, "PBE0-D3(BJ)": 8.34, "r²SCAN-D4": 9.22, "B2GP-PLYP-D3(BJ)": 9.55}, "agreement": "They agree on its sign, and span 2.00 eV (26% of ωB97M-V's).", "of_which_eV": {"zero-point": -0.2, "spin–orbit": 0.0}, "dissociation_energy_of_Cr(CO)4(NCMe)⁺_into_these_in_ωB97M-V_eV": 1.35}, {"dissociative ionisation": "e⁻ + Cr(CO)4(NCMe) → Cr(CO)4 + MeCN⁺ + 2 e⁻", "eV": {"ωB97M-V": 13.16, "PBE0-D3(BJ)": 13.23, "r²SCAN-D4": 13.2, "B2GP-PLYP-D3(BJ)": 13.72}, "agreement": "They agree on its sign, and span 0.56 eV (4% of ωB97M-V's).", "of_which_eV": {"zero-point": -0.2, "spin–orbit": 0.0}, "dissociation_energy_of_Cr(CO)4(NCMe)⁺_into_these_in_ωB97M-V_eV": 6.96}, {"dissociative attachment": "e⁻ + Cr(CO)4(NCMe) → Cr(CO)4⁻ + MeCN", "eV": {"ωB97M-V": -0.21, "PBE0-D3(BJ)": -0.37, "r²SCAN-D4": -0.49, "B2GP-PLYP-D3(BJ)": -0.08}, "agreement": "They agree on its sign, and span 0.41 eV (195% of ωB97M-V's).", "of_which_eV": {"zero-point": -0.09, "spin–orbit": 0.0}, "dissociation_energy_of_Cr(CO)4(NCMe)⁻_into_these_in_ωB97M-V_eV": 1.62}, {"ion pair": "e⁻ + Cr(CO)4(NCMe) → Cr(CO)4⁻ + MeCN⁺ + e⁻", "eV": {"ωB97M-V": 11.65, "PBE0-D3(BJ)": 11.42, "r²SCAN-D4": 11.19, "B2GP-PLYP-D3(BJ)": 11.99}, "agreement": "They agree on its sign, and span 0.80 eV (7% of ωB97M-V's).", "of_which_eV": {"zero-point": -0.23, "spin–orbit": 0.0}}]}], "notes": ["In ωB97M-V the lowest dissociative ionisation here is e⁻ + Cr(CO)4(NCMe) → Cr(CO)3(NCMe)⁺ (rearranged) + CO + 2 e⁻, at 6.69 eV. It's the lowest in the other methods too.", "Of the thresholds given, the lowest whose ion keeps its own bonds is e⁻ + Cr(CO)4(NCMe) → Cr(CO)4⁺ + MeCN + 2 e⁻, at 7.55 eV.", "In ωB97M-V the lowest dissociative attachment here is e⁻ + Cr(CO)4(NCMe) → Cr(CO)3(NCMe)⁻ + CO, at -0.31 eV. Another is lower in PBE0-D3(BJ), r²SCAN-D4 and B2GP-PLYP-D3(BJ)."]}, "structures": [{"species": "Cr(CO)4(NCMe)", "spin": "singlet", "in_ωB97X-D3(BJ)": {"parts": [{"part": "Cr", "count": 1, "Hirshfeld_charge_e": 0.28}, {"part": "CO", "count": 2, "distances_Å": {"Cr–C": 1.906}, "Hirshfeld_charge_e": -0.08}, {"part": "CO", "count": 1, "distances_Å": {"Cr–C": 1.831}, "Hirshfeld_charge_e": -0.15}, {"part": "CO", "count": 1, "distances_Å": {"Cr–C": 1.855}, "Hirshfeld_charge_e": -0.15}, {"part": "NCMe", "count": 1, "distances_Å": {"Cr–N": 2.049}, "Hirshfeld_charge_e": 0.19}], "angles_degrees": {"C–Cr–C": [88, 92, 175], "C–Cr–N": [92, 101, 167]}, "zero_point_energy_eV": 2.223, "atoms_Å": "Cr 0.000 0.000 0.000; C 0.394 1.828 0.369; O 0.661 2.935 0.492; C -0.523 0.511 -1.679; O -0.870 0.835 -2.730; C -0.307 -1.808 -0.519; O -0.456 -2.869 -0.927; C 1.760 -0.206 -0.547; O 2.850 -0.331 -0.899; C -4.043 0.235 2.298; C -2.771 0.155 1.585; N -1.779 0.098 1.011; H -4.833 0.543 1.598; H -4.298 -0.748 2.720; H -3.972 0.974 3.109"}}, {"species": "Cr(CO)4(NCMe)⁺", "spin": "quartet", "⟨S²⟩_in_ωB97M-V": 3.82, "spins_relaxed": ["doublet", "quartet"], "electronic_energies_of_other_low_spins_over_this_one_eV": {"doublet": {"ωB97M-V": 0.16, "PBE0-D3(BJ)": 0.15, "r²SCAN-D4": -0.05, "B2GP-PLYP-D3(BJ)": -0.29}}, "starts_relaxed": {"by the learned potential": 75, "by DFT": 6}, "in_ωB97X-D3(BJ)": {"parts": [{"part": "Cr", "count": 1, "Hirshfeld_charge_e": 0.34, "Hirshfeld_spin": 2.66}, {"part": "CO", "count": 4, "distances_Å": {"Cr–C": 2.027}, "Hirshfeld_charge_e": 0.1, "Hirshfeld_spin": 0.06}, {"part": "NCMe", "count": 1, "distances_Å": {"Cr–N": 2.128}, "Hirshfeld_charge_e": 0.27, "Hirshfeld_spin": 0.1}], "angles_degrees": {"C–Cr–C": [89, 162], "C–Cr–N": [99]}, "zero_point_energy_eV": 2.142, "atoms_Å": "Cr 0.000 0.000 0.000; C 0.597 1.905 0.350; O 0.916 2.967 0.558; C -1.029 0.667 -1.613; O -1.616 1.035 -2.503; C -0.131 -1.876 -0.756; O -0.220 -2.923 -1.166; C 1.504 -0.640 1.199; O 2.331 -0.998 1.876; C -3.577 -0.219 3.092; C -2.473 -0.151 2.142; N -1.604 -0.098 1.395; H -4.483 -0.567 2.574; H -3.322 -0.921 3.899; H -3.756 0.779 3.516"}}, {"species": "Cr(CO)4(NCMe)⁻", "spin": "doublet", "⟨S²⟩_in_ωB97M-V": 0.77, "spins_relaxed": ["doublet", "quartet"], "starts_relaxed": {"by the learned potential": 52, "by DFT": 11}, "in_ωB97X-D3(BJ)": {"parts": [{"part": "Cr", "count": 1, "Hirshfeld_charge_e": 0.24, "Hirshfeld_spin": 0.87}, {"part": "CO", "count": 1, "distances_Å": {"Cr–C": 1.914}, "Hirshfeld_charge_e": -0.1, "Hirshfeld_spin": 0.07}, {"part": "CO", "count": 2, "distances_Å": {"Cr–C": 1.886}, "Hirshfeld_charge_e": -0.12, "Hirshfeld_spin": -0.02}, {"part": "CO", "count": 1, "distances_Å": {"Cr–C": 1.899}, "Hirshfeld_charge_e": -0.12, "Hirshfeld_spin": 0.02}, {"part": "NCMe", "count": 1, "distances_Å": {"Cr–N": 3.237}, "Hirshfeld_charge_e": -0.79, "Hirshfeld_spin": 0.09}], "angles_degrees": {"C–Cr–C": [92, 94, 96, 168], "C–Cr–N": [87, 88, 90, 176]}, "zero_point_energy_eV": 2.099, "atoms_Å": "Cr 0.000 0.000 0.000; C -0.083 1.896 0.247; O -0.117 3.035 0.388; C 0.642 -0.385 1.731; O 1.041 -0.676 2.770; C 1.757 0.032 -0.720; O 2.816 -0.035 -1.165; C -0.779 0.004 -1.718; O -1.242 -0.052 -2.768; C 0.370 -2.106 -0.391; C -1.918 -0.188 0.770; N -2.993 -0.281 1.202; H -0.576 -2.563 -0.054; H 0.518 -2.372 -1.452; H 1.193 -2.559 0.187"}}], "notes_on_the_results": {"doubts": ["ωB97M-V lies 0.80 eV outside the other functionals' range for e⁻ + Cr(CO)4(NCMe) → Cr(CO)3(NCMe)⁺ (rearranged) + CO + 2 e⁻ (and over 0.3 eV for the adiabatic ionisation energy and 1 more threshold), so the main value is unsure. In smaller compounds of transition metals where it did so, CCSD(T) usually lay towards the others.", "The double hybrid lies 1.19 eV outside the other functionals' range for the adiabatic electron affinity (and over 0.6 eV for the vertical ionisation energy, the adiabatic ionisation energy, the vertical electron affinity and 1 threshold). Either side may be wrong, as where one determinant describes a species badly.", "The methods disagree on the spin of Cr(CO)4(NCMe)⁺: the doublet is lower in r²SCAN-D4 and B2GP-PLYP-D3(BJ), by up to 0.29 eV. The relaxed Cr(CO)4(NCMe)⁺ is taken as the quartet in every method.", "In the reference determinant of B2GP-PLYP-D3(BJ), Cr(CO)4(NCMe)⁺ is a mixture of spins (⟨S²⟩ is 4.08, against 3.75 for a pure quartet), which makes B2GP-PLYP-D3(BJ) less sure.", "The methods disagree on the form of Cr(CO)4(NCMe)⁻: another is lower in B2GP-PLYP-D3(BJ), by up to 0.33 eV.", "In the reference determinant of B2GP-PLYP-D3(BJ), Cr(CO)4(NCMe)⁻ is a mixture of spins (⟨S²⟩ is 1.18, against 0.75 for a pure doublet), which makes B2GP-PLYP-D3(BJ) less sure.", "The methods disagree on the spin of Cr(CO)3(NCMe)⁺: the quartet is lower in r²SCAN-D4, by up to 0.06 eV. The relaxed Cr(CO)3(NCMe)⁺ is taken as the sextet in every method.", "The quartet of Cr(CO)3(NCMe)⁻ lies too close to its doublet to be sure of its spin.", "The methods disagree on the form of Cr(CO)3(NCMe)⁻: another is lower in ωB97M-V, by up to 0.34 eV.", "In the reference determinant of B2GP-PLYP-D3(BJ), Cr(CO)3(NCMe)⁻ is a mixture of spins (⟨S²⟩ is 1.21, against 0.75 for a pure doublet), which makes B2GP-PLYP-D3(BJ) less sure.", "The methods disagree on the spin of Cr(CO)4⁺: the quartet is lower in PBE0-D3(BJ) and r²SCAN-D4, by up to 0.15 eV. The relaxed Cr(CO)4⁺ is taken as the sextet in every method.", "In the reference determinant of B2GP-PLYP-D3(BJ), Cr(CO)4⁻ is a mixture of spins (⟨S²⟩ is 0.96, against 0.75 for a pure doublet), which makes B2GP-PLYP-D3(BJ) less sure.", "In the reference determinant of B2GP-PLYP-D3(BJ), Cr(CO)4(NCMe)⁻ at the neutral's structure is a mixture of spins (⟨S²⟩ is 1.41, against 0.75 for a pure doublet), which makes B2GP-PLYP-D3(BJ) less sure.", "In B2GP-PLYP-D3(BJ) the adiabatic ionisation energy is above the vertical one, by up to 0.19 eV in electronic energy, which a method's own lowest structures and states couldn't give. These are single points on ωB97X-D3(BJ)'s, so at least one of the two values is poor there."]}, "run_times": ["ωB97X-D3(BJ) relaxations of a neutral species, with its vibrations, and its single points in four functionals and with spin–orbit coupling, and its ions at that structure, its Hartree–Fock orbitals and its dipole in small fields, in PySCF (15 atoms): 1,258 s on 16 vCPUs (Intel Xeon).", "search over the ions' shapes, conformers and spins, with the learned potential OrbMol-v2, 4 runs (6 to 15 atoms): 21 to 163 s each on 4 vCPUs (AMD EPYC, Intel Xeon).", "ωB97X-D3(BJ) relaxations of a cation, with its vibrations, and its single points in four functionals and with spin–orbit coupling, in PySCF (15 atoms): 2,025 s on 16 vCPUs (Intel Xeon).", "ωB97X-D3(BJ) relaxations of an anion, with its vibrations, and its single points in four functionals and with spin–orbit coupling, in PySCF (15 atoms): 3,871 s on 16 vCPUs (Intel Xeon).", "ωB97X-D3(BJ) relaxations of an anion, with a single point in ωB97M-V, in PySCF (15 atoms): 332 s on 8 vCPUs (AMD EPYC).", "ωB97X-D3(BJ) relaxations of an anion, with its vibrations, and its single points in four functionals and with spin–orbit coupling, in PySCF, 9 runs (9 to 15 atoms): 1,407 to 4,068 s each on 8 vCPUs (AMD EPYC, Intel Xeon).", "search over shapes, conformers and spins, with the learned potential OrbMol-v2 (13 atoms): 81 s on 4 vCPUs (AMD EPYC).", "ωB97X-D3(BJ) relaxations of a neutral species, with its vibrations, and its single points in four functionals and with spin–orbit coupling, and its ions at that structure, its Hartree–Fock orbitals and its dipole in small fields, in PySCF, 2 runs (9 to 13 atoms): 1,621 to 3,679 s each on 8 vCPUs (AMD EPYC).", "ωB97X-D3(BJ) relaxations of a cation, with its vibrations, and its single points in four functionals and with spin–orbit coupling, in PySCF, 2 runs (9 to 13 atoms): 1,890 to 2,930 s each on 8 vCPUs (AMD EPYC).", "ωB97X-D3(BJ) relaxations of a neutral species, with a single point in ωB97M-V, in PySCF (13 atoms): 119 s on 8 vCPUs (AMD EPYC).", "ωB97X-D3(BJ) relaxations of a neutral species, with its vibrations, and its single points in four functionals and with spin–orbit coupling, and its ions at that structure, its Hartree–Fock orbitals and its dipole in small fields, in PySCF, 2 runs (2 to 6 atoms): 21 to 127 s each on 4 vCPUs (AMD EPYC).", "ωB97X-D3(BJ) relaxations of a cation, with its vibrations, and its single points in four functionals and with spin–orbit coupling, in PySCF, 2 runs (2 to 6 atoms): 26 to 126 s each on 4 vCPUs (AMD EPYC).", "ωB97X-D3(BJ) relaxations of an anion, in PySCF, 2 runs (2 to 6 atoms): 14 to 135 s each on 4 vCPUs (AMD EPYC)."]}